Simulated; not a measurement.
{"formula": "Sr2InNbO6", "space_group": "P2_1/c", "property": "relaxed structure and ground state", "method": {"name": "HSEsol", "program": "dft", "in_general": "The crystal is relaxed with density functional theory in a plane-wave PAW code, using HSEsol, a hybrid of PBEsol with a quarter of exact exchange at short range, with spin. DFT starts from a learned potential's guess (PET-MAD or PET-OMat) where that lies near the starting structure, and from the starting structure too where the guess goes far. A few collinear magnetic orders are tried wherever a moment survives, and the relaxation keeps the starting symmetry unless such an order lowers it. All this is at 0 K, for perfectly ordered crystals, without zero-point energy, spin–orbit coupling, a Hubbard U or long-range dispersion forces. Here r²SCAN relaxes each crystal first and searches its magnetic orders. HSEsol then relaxes it again on a coarser k-mesh, and its energy is corrected to the usual mesh by the change that r²SCAN shows between the two. In HSE06, where we tested it, that leaves an error of about 2 meV per atom in an insulator, and up to 20 in a metal. Where both functionals give a crystal no moments and a gap of over 0.15 eV, and r²SCAN shows that the coarser mesh displaces its structure, that is corrected in the same way.", "caveats": ["HSEsol keeps HSE06's screening length, which HSE06's authors chose partly by its agreement with 13 solids' measured band gaps, and this crystal may have been among them."]}, "structure": {"cell": {"a": 5.672, "b": 5.714, "c": 9.84, "beta": 125.27}, "sites": [["Sr", "4e", 0.2429, 0.0316, 0.7495], ["In", "2a", 0, 0, 0], ["Nb", "2d", 0.5, 0, 0.5], ["O", "4e", 0.1903, 0.2053, 0.4643], ["O", "4e", 0.2579, 0.7256, 0.4617], ["O", "4e", 0.331, 0.0172, 0.2606]], "relaxed_in": "HSEsol", "starting_structure": "a measured one from the Crystallography Open Database", "before_relaxation": {"space_group": "P2_1/c", "cell": {"a": 5.735, "b": 5.742, "c": 9.933, "beta": 125.26}, "sites": [["Sr", "4e", 0.2468, 0.0214, 0.7514], ["In", "2a", 0, 0, 0], ["Nb", "2d", 0.5, 0, 0.5], ["O", "4e", 0.1906, 0.2121, 0.4663], ["O", "4e", 0.2542, 0.7243, 0.4663], ["O", "4e", 0.328, 0.0134, 0.2606]]}}, "values": {"volume_Å3_per_atom": 13.02, "density_g_per_cm3": 6.11, "formation_energy_eV_per_atom": -2.793, "band_gap_eV": 5.42, "least_direct_gap_eV": 5.55, "magnetic_order": "none"}, "measured": ["Measured at an unlisted temperature: a = 5.735 Å, b = 5.742 Å, c = 9.933 Å and β = 125.26° (Journal of Solid State Chemistry 179, 551, 2006; COD 1528928). The relaxed volume is 2.5% smaller. In the measured cell, the relaxed fractional coordinates put every atom within 0.07 Å of its measured place."], "notes_on_the_results": {"notes": ["Relaxed Sr₂InNbO₆: space group P2_1/c, 20 atoms in the primitive cell, 13.02 Å³ per atom, 6.11 g/cm³", "Neighbours: Sr has 10 O at 2.49 to 3.21 Å [2 more O at 3.36 to 3.37 Å]. In has 6 O (2 at 2.13 and 4 at 2.14 Å) [InO₆ octahedron]. Nb has 6 O at 1.97 Å [NbO₆ octahedron]. O1 has 1 Nb at 1.97 Å, 1 In at 2.14 Å (Nb–O–In 158°) and 3 Sr (1 at 2.52, 1 at 2.75 and 1 at 2.83 Å). O2 has 1 Nb at 1.97 Å, 1 In at 2.14 Å (Nb–O–In 156°) and 3 Sr (1 at 2.51, 1 at 2.74 and 1 at 2.83 Å). O3 has 1 Nb at 1.97 Å, 1 In at 2.13 Å (Nb–O–In 157°) and 4 Sr (2 at 2.49 to 2.62 and 2 at 3.17 to 3.21 Å). The shortest Sr–In distance is 3.34 Å, Sr–Nb 3.35 Å and Sr–Sr 3.97 Å.", "Formation energy: −2.793 eV per atom, from fcc Sr (space group Fm-3m, ferromagnetic in the lowest state that our search found in HSEsol, unlike the real metal), tetragonal In (space group I4/mmm), bcc Nb (space group Im-3m) and O₂ molecules.", "Magnetism: no moments.", "r²SCAN had relaxed the crystal to 13.43 Å³ per atom.", "Band gap (HSEsol): 5.42 eV, indirect, from a point near k = (0.29, 0.27, −0.33) to Γ. The least direct gap is 5.55 eV, at the zone-boundary point k = (0.5, 0, −1). On this structure r²SCAN's gap is 4.40 eV, and its least direct gap is 4.52 eV. Here k is in the reciprocal axes of the conventional cell."]}, "run_times": {"this_calculation": ["r²SCAN single point, 2 runs (20 atoms): 5 s (12 k-points) and 13 s (36 k-points, spin-polarised) on 4 vCPUs (AMD EPYC).", "r²SCAN single point, 2 runs (20 atoms, 150 k-points): 6 to 30 s each on 16 vCPUs.", "r²SCAN relaxation (20 atoms, 36 k-points, 4 steps): 9 s on 16 vCPUs (Intel Xeon).", "HSEsol relaxation (20 atoms, 12 k-points, 6 steps): 89 s on 16 vCPUs (AMD EPYC).", "r²SCAN single point with band energies, 2 runs (20 atoms, 36 k-points): 35 s (bands at 41 k-points) and 52 s (bands at 97 k-points) on 16 vCPUs (Intel Xeon).", "r²SCAN single point with band energies (20 atoms, 36 k-points, bands at 15 k-points): 8 s on 4 vCPUs (AMD EPYC).", "HSEsol single point with band energies (20 atoms, 24 k-points, bands at 5 k-points): 89 s on 16 vCPUs (Intel Xeon).", "Together these used 84 vCPU-minutes."]}}